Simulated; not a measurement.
{"formula": "La2SiO4Se", "space_group": "Pbcm", "property": "point defect", "of": {"defect": "Al on Si's site"}, "method": {"name": "r²SCAN supercell at one k-point, searched from several starting structures in PBEsol, corrected for its size, and set against HSE06's band edges", "program": "VASP 6.6.1, with our DFT code for the band edges and the permittivity, and pydefect 0.10.1 for the correction", "known_error": "Twenty-four acceptors' levels were 0.26 eV from measured ones on average, and mostly too deep, and localised holes were up to 0.8 eV too deep; formation energies were 0.5 eV off for Schottky and Frenkel pairs, nearly all in halides, and a like calculation of neutral oxygen vacancies was 0.8 eV off."}, "notes": ["Charges from +1 to −1 were calculated, in a supercell of 64 atoms whose images lie 9.7 Å apart. There, at one mean-value k-point, away from Γ, VASP relaxed nine defect structures with PBEsol, and then, with r²SCAN, the best at each charge that the defect held. A relaxation stops, often at its first step in the second functional, once it is predicted to gain under 4 meV more in the first or 8 meV in the second, and that gain is counted. One that runs out of steps may have up to 50 meV left. The size correction (after Kumagai and Oba) uses a static permittivity of 16 to 32 by axis.", "This Al has no valence electron left to give once the defect's charge is −1, so at +1 the further holes are on the host's atoms. Only the nearest neighbours are listed, so longer bonds may be left out. HSE06 often makes so wide a gap too narrow, by a few tenths of an eV or, in the widest, by over 2 eV, so levels may lie further from one edge or both than is given, and one just inside the true gap may be missed. The edges' error also passes into the formation energies of charged states, and of those with a shallow or localised carrier.", "The remaining notes are on the crystal's structure and ground state.", "The gap in r²SCAN is typically 20 to 30% too narrow, by our tests."], "caution": "Some of these results are doubtful; see the notes after them.", "structure": {"cell": {"a": 6.303, "b": 7.346, "c": 11.221}, "sites": [["La", "4c", 0.1067, 0.25, 0], ["La", "4d", 0.3754, 0.5381, 0.25], ["Si", "4c", 0.6114, 0.25, 0], ["O", "8e", 0.2341, 0.5789, 0.0325], ["O", "8e", 0.4529, 0.2313, 0.6154], ["Se", "4d", 0.0803, 0.8989, 0.25]], "relaxed_in": "r²SCAN", "starting_structure": "a calculated one from the Materials Project"}, "values": {"host_band_gap_eV": 3.75, "stable_charges": [1, 0, -1], "transition_levels": [{"charges": "+1/0", "above_valence_band_eV": null, "below_conduction_band_eV": null}, {"charges": "0/-1", "above_valence_band_eV": null, "below_conduction_band_eV": null}], "formation_energy_with_fermi_level_at_valence_band_top_eV": {"+1": -0.05, "0": null, "-1": 0.82}, "formation_energy_with_fermi_level_in_mid_gap_eV": -1.05, "growth_for_these_energies": {"favours_the_defect": "most", "chemical_potentials_from_elements_at_0_K_eV": {"Al": -4.64, "Si": -4.65}, "in_equilibrium_with": ["elemental Se", "solid LaAlO₃ from the Materials Project", "solid La₄O₄Se₃ from the Materials Project"]}, "unpaired_electrons": {"+1": 0, "0": 1, "-1": 0}}, "ground_state": {"method": "r²SCAN", "program": "our DFT code", "energy_above_hull_meV_per_atom": 0, "magnetic_order": "none"}, "notes_on_the_results": {"notes": ["Aligned by the mean electrostatic potential, HSE06's valence-band top lies 0.29 eV below r²SCAN's, and its conduction-band bottom 0.53 eV above r²SCAN's, whose gap is 2.93 eV with the supercell's settings. Unless it is said below, a deep level stays put while those edges move, so its depth changes by that edge's shift.", "The charges' crossing (+1/−1) lies 0.43 eV above the valence-band top.", "At a charge of −1, it has 4 O at 1.76 Å, where Si had 4 O at 1.64 Å. At a charge of +1, it has 4 O at 1.76 Å, where Si had 4 O at 1.64 Å, and one Se atom has moved 1.0 Å off its site, and two Se have formed a bond of 2.41 Å. At a charge of 0 the defect has the localised hole. It is shared by two Se, which close from 3.78 to 3.17 Å and hold 41% and 36% of its orbital.", "The following capture's numbers are only for information, and aren't settled, since the energy of one of its two charges isn't. At a charge of 0 the defect can capture an electron from the conduction-band bottom, which frees 3.20 eV. The atoms then move, by 7.2 amu^½ Å in mass-weighted distance, and give 0.95 eV to phonons, so the emission peaks at 2.25 eV. Of that relaxation, 0.25 eV is the correction for the cell's size, mostly for the ions' polarisation beyond it. The motion and its forces are only those within the cell. By the forces that set off that motion, the phonons' mean energy is 27 meV, and so the Huang–Rhys factor is 35. That makes the band 0.37 eV wide at half its height in the cold, and 0.54 eV at 300 K. The two states' parabolas cross 1.3 eV up, which is the classical barrier to capture without light. Any error in HSE06's gap passes into these energies.", "Much of the conduction-band bottom lies on La, whose 4f levels r²SCAN misplaces, so the defect's levels are less sure than usual.", "A hole traps itself beside it by 0.55 eV, and in the perfect crystal by 0.40 eV, so the defect hardly binds it, and the energy and levels at a charge of 0 aren't counted.", "These numbers aren't settled, and are only for information. With the Fermi level at the valence-band top, the formation energy came out at 0.27 eV at a charge of 0. A localised carrier's energy is from an orbital of the distorted cell without it, and moves with its band edge from r²SCAN to HSE06. Counted from the valence-band top, the runs put the level (+1/0) at 0.32 eV and the level (0/−1) at 0.55 eV.", "O₂ is taken as no richer than at 1000 K and 1 bar, and all else is at 0 K. With the Fermi level less than 0.05 eV above the valence-band top, or less than 2.93 eV below the conduction-band bottom, its energy is below zero, so it would form until it had pushed the Fermi level back."]}, "run_times": {"this_property": ["Our DFT code, r²SCAN single point (32 atoms, 16 k-points): 63 s on 4 vCPUs (AMD EPYC 7R43).", "Our DFT code, HSE06 single point (32 atoms, 16 k-points): 3.7 min on 16 vCPUs (Intel Xeon).", "Our DFT code, r²SCAN single point with band energies (32 atoms, 54 k-points, bands at 4 k-points): 17 s on 16 vCPUs (Intel Xeon).", "Our DFT code, r²SCAN DFPT Γ-point phonons, permittivity and Born charges with their ground state (32 atoms, 36 k-points, further k-points of its own for the field's response): 3.6 min on 16 vCPUs (AMD EPYC).", "pydefect, finite-size charge corrections, 13 runs: 2 to 4 s each on 4 vCPUs (AMD EPYC), summing to 36 s.", "Its runs, timed or not, include those on the perfect crystal, and any on an element, but not those behind its hull of competing phases."]}}